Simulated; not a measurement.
{"guest": "Nb", "face": "TiN(100)", "about": "Nb in place of N, from the face inwards. That bears on whether it gathers at the face of a growing film of TiN, or is buried in it.", "method": "Plane-wave PAW DFT in VASP 6.6.1, with its usual datasets at 450 eV. rev-vdW-DF2 made the structures, from the proposals of the learned potential PET-MAD. RPBE, BEEF-vdW and r²SCAN+rVV10 are single points on those, with all lengths scaled to each one's own lattice. The face is an ideal one, in a small cell with no other defect, and energies are electronic unless they say otherwise. The slab is Ti48N48, 10.6 Å thick with its lowest 32 atoms held, in a cell of 0.72 nm² by 24.1 Å. Its k-mesh is 3×3 for structures and 4×4 shifted for energies, which are extrapolated from a Gaussian smearing of 0.2 eV, and have a dipole correction. The slab's runs have no spin, and each state was tested for a magnet from one start in rev-vdW-DF2. Against rev-vdW-DF2's, lengths are +1.1% in RPBE, +0.6% in BEEF-vdW, +0.0% in r²SCAN+rVV10. The guest is counted from solid Nb, and the atom that it replaces from NH3 less 3/2 H2, in the gas, which needn't be in equilibrium with this compound.", "search": "One N atom was replaced in each of 3 of its planes. At each site, PET-MAD relaxed 32 starts up to 1.5 Å off the site, and DFT the lowest one or two that stayed within 2.4 Å of it and left the other atoms on theirs. Any structure in which whole planes of the film had slid was set aside, even if lower, since these values are for the unfaulted film. The guest may be lower between the atoms, on top of the face, or where a neighbour has filled the site, none of which is sought here, and nor is any barrier.", "known_errors": ["Our check against measurements, mostly quoted ones, had only lone atoms in pure metals, with no halogen and only two on a lattice site. It added the interstitials' zero-point energies. For the deepest H's energy against the enthalpy of solution in the bulk, in 14 cases (H), rev-vdW-DF2 was off by a mean 0.11 eV (24% of their mean size), and by 21% in the changes between them, which met our mark. The first figure is 42% in RPBE, 52% in BEEF-vdW and 23% in r²SCAN+rVV10. For the face's state against the deepest, beside the enthalpy of segregation, in 15 cases (C, S, Si and H), rev-vdW-DF2 was off by a mean 0.29 eV (23% of their mean size), and by 56% in the changes between them, which missed our mark. The first figure is 25% in RPBE, 25% in BEEF-vdW and 30% in r²SCAN+rVV10. Those on a lattice site were off by 0.70 eV (50%) and 0.75 eV (79%), against measurements that we had marked beforehand as weak.", "In random samples, the differences between a case's states and tops moved by a mean 0.01 eV (1% of their mean size) and at most 0.10 eV, in 174 cases, with two more k-points each way in rev-vdW-DF2. Lone atoms' formation energies then moved by a mean 0.01 eV (1% of their mean size) and at most 0.14 eV, in 171 cases. The Bader charges' grid wasn't tested.", "Our DFT code, a second code with its own datasets, differed on the energies between states and tops by a mean 0.02 eV (1% of their mean size) and at most 0.14 eV, in 122 cases, and in r²SCAN+rVV10 by a mean 0.02 eV (1% of their mean size) and at most 0.15 eV, in 122 cases. It didn't repeat the formation energies.", "On lattice sites, a larger slab moved those differences in rev-vdW-DF2 by a mean 0.11 eV (13% of their mean size) and at most 0.53 eV, in 18 cases, and the formation energies by a mean 0.09 eV (5% of their mean size) and at most 0.59 eV, in 20 cases.", "Between the atoms, a larger slab moved those differences in rev-vdW-DF2 by a mean 0.08 eV (4% of their mean size) and at most 0.37 eV, in 9 cases, and the formation energies by a mean 0.05 eV (4% of their mean size) and at most 0.20 eV, in 9 cases.", "With three times the starts, on the same potential, 1 of 119 states and 1 of 15 tops were new or over 0.05 eV lower."], "sites": [{"site_under_the_outermost_atoms_Å": 0.0, "the_guest_lies": "beside or over the vacancy, rather than in it", "formation_energy_eV": {"rev-vdW-DF2": 5.35, "RPBE": 4.7, "BEEF-vdW": 5.03, "r²SCAN+rVV10": 5.49, "range": "0.79 eV, 15% of their mean size", "signs": "agree"}, "energy_over_that_at_4.3_Å_eV": {"rev-vdW-DF2": -5.46, "RPBE": -5.14, "BEEF-vdW": -5.31, "r²SCAN+rVV10": -5.81, "range": "0.67 eV, 12% of their mean size", "signs": "agree"}, "in_rev-vdW-DF2": {"move_off_the_site_Å": 1.25, "height_over_the_clean_face's_outermost_atoms_Å": 1.25, "nearest_neighbours_Å": {"Ti": [2.59, 2.59, 2.6, 2.6]}, "bader_charge_e": -0.62, "largest_move_of_a_film_atom_Å": 0.1, "it_and_its_neighbours_Å": "Nb 0.00 0.00 1.25; Ti 0.00 -2.20 -0.12; Ti -2.20 0.00 -0.12; Ti 2.20 0.00 -0.12; Ti 0.00 2.20 -0.12"}}, {"site_under_the_outermost_atoms_Å": 2.1, "the_guest_lies": "in the site", "formation_energy_eV": {"rev-vdW-DF2": 11.07, "RPBE": 10.2, "BEEF-vdW": 10.65, "r²SCAN+rVV10": 11.51, "range": "1.31 eV, 12% of their mean size", "signs": "agree"}, "energy_over_that_at_4.3_Å_eV": {"signs": "agree"}, "in_rev-vdW-DF2": {"move_off_the_site_Å": 0.79, "height_over_the_clean_face's_outermost_atoms_Å": -2.49, "nearest_neighbours_Å": {"Ti": [2.19, 2.19, 2.29, 2.57, 2.57, 2.61, 2.89], "N": [2.33, 2.38, 2.38]}, "bader_charge_e": -0.19, "largest_move_of_a_film_atom_Å": 0.51, "it_and_its_neighbours_Å": "Nb 0.00 0.00 -2.49; Ti 0.64 -2.02 -1.93; Ti -2.02 0.64 -1.93; Ti 0.66 0.66 -4.58; N -1.61 -1.61 -2.04; N 0.51 -1.58 -4.20; N -1.58 0.51 -4.20; Ti 2.51 0.42 -2.13; Ti 0.42 2.51 -2.13; Ti 0.42 0.42 0.05; Ti -1.64 -1.64 -4.21"}}, {"site_under_the_outermost_atoms_Å": 4.3, "the_guest_lies": "beside or over the vacancy, rather than in it", "formation_energy_eV": {"rev-vdW-DF2": 10.8, "RPBE": 9.84, "BEEF-vdW": 10.34, "r²SCAN+rVV10": 11.3, "range": "1.46 eV, 14% of their mean size", "signs": "agree"}, "in_rev-vdW-DF2": {"move_off_the_site_Å": 0.96, "height_over_the_clean_face's_outermost_atoms_Å": -4.69, "nearest_neighbours_Å": {"N": [2.21, 2.27, 2.27], "Ti": [2.22, 2.22, 2.24, 2.75, 2.75, 2.77, 2.78]}, "bader_charge_e": 0.01, "largest_move_of_a_film_atom_Å": 0.57, "it_and_its_neighbours_Å": "Nb 0.00 0.00 -4.69; N -1.52 -1.52 -4.18; Ti 0.80 -1.93 -3.91; Ti -1.93 0.80 -3.92; Ti 0.82 0.82 -6.61; N 0.61 -1.49 -6.29; N -1.49 0.61 -6.29; Ti 2.65 0.55 -4.17; Ti 0.55 2.65 -4.17; Ti -1.55 -1.55 -6.38; Ti 0.53 0.53 -2.01"}}], "doubts": ["Some of these results are doubtful; see the notes after them."], "notes_on_the_results": {"doubts": ["The state at 2.1 Å isn't the lowest that was found. A structure with one of the film's atoms moved by over 1.5 Å lies 5.53 eV lower, in rev-vdW-DF2 on the structures' mesh, and such structures weren't sought for themselves."]}, "run_times": ["rev-vdW-DF2 single points on a crystal at several volumes in VASP, 2 runs (1 to 2 atoms): 382 to 486 s each on 16 vCPUs (AMD EPYC).", "RPBE single points on a crystal at several volumes in VASP, 2 runs (1 to 2 atoms): 25 to 38 s each on 16 vCPUs (AMD EPYC, Intel Xeon).", "BEEF-vdW single points on a crystal at several volumes in VASP, 2 runs (1 to 2 atoms): 380 to 399 s each on 16 vCPUs (AMD EPYC).", "r²SCAN+rVV10 single points on a crystal at several volumes in VASP, 2 runs (1 to 2 atoms): 96 to 128 s each on 16 vCPUs (AMD EPYC).", "a search with the learned potential PET-MAD, 4 runs (96 atoms): 50 to 96 s each on 16 vCPUs (AMD EPYC, Intel Xeon).", "rev-vdW-DF2 relaxation of a slab in VASP, with the learned potential PET-MAD choosing the steps, 7 runs (96 atoms): 2,217 to 4,215 s each on 16 vCPUs (AMD EPYC, Intel Xeon).", "rev-vdW-DF2 single point on a slab in VASP, with Bader's charges by critic2, 5 runs (96 atoms): 1,111 to 2,894 s each on 16 vCPUs (AMD EPYC, Intel Xeon).", "RPBE, BEEF-vdW and r²SCAN+rVV10 single points on a slab in VASP, 4 runs (96 atoms): 5,146 to 7,365 s each on 16 vCPUs (AMD EPYC).", "rev-vdW-DF2 test for spin in VASP, 4 runs (96 atoms): 6,405 to 16,637 s each on 16 vCPUs (AMD EPYC, Intel Xeon).", "rev-vdW-DF2 relaxation of a molecule, and its single points in four functionals, in VASP, 2 runs (2 to 4 atoms): 132 to 197 s each on 16 vCPUs (AMD EPYC, Intel Xeon)."]}